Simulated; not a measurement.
{"formula": "Sr2CaS3", "space_group": "P-3m1", "property": "relaxed structure and formation energy", "method": {"name": "r²SCAN+rVV10", "program": "dft", "known_error": "On compounds with a large volume per atom in our tests, it missed measured formation enthalpies by 0.06 eV per atom and volumes by 1.7% on average. Its competing phases and elements may have used one too. Put on one zero, their energies agreed within 0.13 meV per atom in nine of ten, but about one magnetic run in fifty ended in another state."}, "notes": ["A learned potential took the relaxation's first steps, and DFT finished it. No distortion of lower symmetry was looked for, except any that an order of spins or orbitals brings, so the crystal may be unstable against one.", "The hull is built from a list of measured and predicted phases of these elements, in the same method. Most of those were relaxed by a learned potential and then loosely by DFT, which in a few left the potential's cell as it was.", "A label such as S1 counts that element's sites, in the structure's order.", "The formation energy is relative to fcc Sr (ferromagnetic in r²SCAN+rVV10, unlike the real metal; the moments lower that metal by about 8 meV per Sr atom), fcc Ca and orthorhombic S₈.", "Our list of phases has no other structure of this formula, so none was compared.", "The gap in r²SCAN+rVV10 is typically 20 to 30% too narrow, by our tests."], "values": {"formation_energy_eV_per_atom": -2.476, "energy_above_hull_meV_per_atom": 12, "cohesive_energy_eV_per_atom": 5.03, "band_gap_eV": 2.78, "gap_is_direct": false, "least_direct_gap_eV": 3.38, "density_g_per_cm3": 3.35, "volume_Å3_per_atom": 25.72, "magnetic_order": "none", "dimensions_of_bonding": 3, "is_polar": false, "nearest_neighbours_Å": {"Ca–S": 2.88, "Sr–S": 2.99}, "neighbours": {"Sr": "6 S at 2.99 Å [SrS₆ octahedron]", "Ca": "6 S at 2.88 Å [CaS₆ octahedron]", "S1": "6 Sr at 2.99 Å", "S2": "3 Ca at 2.88 Å and 3 Sr at 2.99 Å"}, "lowest_mixture_of_other_formulas": [{"formula": "SrS", "space_group": "Fm-3m", "share_of_atoms": 0.667, "formation_energy_eV_per_atom": -2.489, "structure_is_from": "the Materials Project"}, {"formula": "CaS", "space_group": "Fm-3m", "share_of_atoms": 0.333, "formation_energy_eV_per_atom": -2.485, "structure_is_from": "the Materials Project"}], "energy_above_that_mixture_meV_per_atom": 12}, "structure": {"cell": {"a": 4.173, "c": 10.232}, "sites": [["Sr", "2d", "1/3", "2/3", 0.3278], ["Ca", "1a", 0, 0, 0], ["S", "1b", 0, 0, 0.5], ["S", "2d", "1/3", "2/3", 0.845]], "relaxed_in": "r²SCAN+rVV10", "before_relaxation": {"source": "a calculated one from the Open Quantum Materials Database", "space_group": "P-3m1", "cell": {"a": 4.197, "c": 10.268}, "sites": [["Sr", "2d", "1/3", "2/3", 0.3275], ["Ca", "1a", 0, 0, 0], ["S", "1b", 0, 0, 0.5], ["S", "2d", "1/3", "2/3", 0.8456]]}}, "notes_on_the_results": {"notes": ["Through its 6 S, Sr shares edges with 9 Sr and 3 Ca, and corners with 3 Sr (Sr–S–Sr 180°) and 3 Ca. Through its 6 S, Ca shares edges with 6 Sr and 6 Ca, and corners with 6 Sr.", "The relaxed crystal is itself among the listed phases, one from OQMD.", "No moments survive from a start with parallel spins.", "The band gap is indirect, from Γ to M. The least direct gap lies at M."]}, "run_times": {"relaxation_and_ground_state": ["The learned potential PET-MAD, first guess at the structure, which DFT may not use (6 atoms): 13 s on 4 vCPUs (AMD EPYC).", "r²SCAN+rVV10 single point, 2 runs (6 atoms): 9 s (72 k-points, spin-polarised) and 13 s (243 k-points) on 4 vCPUs (AMD EPYC).", "r²SCAN+rVV10 relaxation (6 atoms, 72 k-points, 5 steps): 9 s on 4 vCPUs (AMD EPYC).", "r²SCAN+rVV10 single point with band energies, 2 runs (6 atoms, 72 k-points): 6 s (bands at 11 k-points) and 14 s (bands at 58 k-points) on 4 vCPUs (AMD EPYC).", "Together these used 4.3 vCPU-minutes."]}}